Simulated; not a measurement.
{"formula": "Sr5(BO3)3Br", "space_group": "C222_1", "property": "piezoelectric response", "method": {"name": "r²SCAN, from the Berry phases and stresses of strained cells, the Born charges and the vibrations at Γ, at 0 K", "program": "dft", "known_error": "In our tests of r²SCAN on three crystals like wurtzite, d₃₃ was 2 to 20% from the measured one, and a soft crystal's coefficients, or those whose electrons' and atoms' parts largely cancel, can be much further off."}, "notes": ["The coefficients are the independent ones of one domain, in Voigt's notation, with x along a and y in the plane of a and b. e is for a held strain, and d for a free crystal. Both change sign in the inverted crystal.", "The remaining notes are on the crystal's structure and ground state.", "The gap in r²SCAN is typically 20 to 30% too narrow, by our tests."], "caution": "Some of these results are doubtful; see the notes after them.", "structure": {"cell": {"a": 10.052, "b": 14.142, "c": 7.584}, "sites": [["Sr", "4a", 0.2423, 0, 0], ["Sr", "4b", 0, 0.3631, 0.25], ["Sr", "4b", 0, 0.6355, 0.25], ["Sr", "8c", 0.1375, 0.1305, 0.4282], ["B", "4a", 0.627, 0, 0], ["B", "8c", 0.1947, 0.2113, 0.0278], ["O", "4a", 0.4887, 0, 0], ["O", "8c", 0.1174, 0.1469, 0.1166], ["O", "8c", 0.1429, 0.2988, 0.986], ["O", "8c", 0.1738, 0.3112, 0.4856], ["O", "8c", 0.1918, 0.498, 0.8399], ["Br", "4b", 0, 0.9378, 0.25]], "relaxed_in": "r²SCAN", "starting_structure": "a calculated one from the Materials Project"}, "values": {"largest_longitudinal_e_C_per_m2": 0.28, "largest_longitudinal_d_pC_per_N": null, "largest_shear_d_pC_per_N": null, "size_of_hydrostatic_d_pC_per_N": 0.0, "largest_longitudinal_g_mV_m_per_N": null, "largest_thickness_coupling_k2_percent": 0.8, "largest_shear_thickness_coupling_k2_percent": null, "largest_clamped_film_e31f_C_per_m2": 0.97, "largest_harvesting_figure_GPa": null, "e_C_per_m2": {"e14": 0.03, "e25": 0.81, "e36": -0.11}, "d_pC_per_N": null, "elastic_constants_GPa": {"C11": 161, "C12": 45.3, "C13": 59.2, "C22": 104, "C23": 54.7, "C33": 119, "C44": 27.9, "C55": 9.1, "C66": 29.6}}, "ground_state": {"method": "r²SCAN", "program": "dft", "energy_above_hull_meV_per_atom": 10, "magnetic_order": "none"}, "notes_on_the_results": {"notes": ["Strain coefficients, for a free crystal, as calculated but too unsure to count: d₁₄ = 1.2, d₂₅ = 88.6 and d₃₆ = −3.8 pC/N.", "The longitudinal e is largest in size along (x, y, z) = (0.58, 0.58, 0.58), at +0.28 C/m². Of that, −0.08 comes from the electrons with the atoms held, and +0.36 from the atoms' shifts, to which the vibration at 57 cm⁻¹ (40% Sr, 37% O and 24% Br, by kinetic energy) gives +0.28.", "A plate's most nearly longitudinal thickness vibration has a coupling k² of up to 0.8%, with the plate's normal along (x, y, z) = (0.57, 0.57, 0.59). Along it, the static permittivity with the cell held is 10.4, and the stiffness against stretching is 107 GPa. A shear thickness vibration's k² is too unsure to count as a result, since a small error in the forces would change it by more than a quarter.", "In a film that its substrate holds in the plane, the transverse coefficient e₃₁,f, which is the charge on its faces for a stretch in the plane, is up to 0.97 C/m² in size, with the film's normal along (x, y, z) = (0.36, 0.81, 0.46). With that normal, e₃₁,f is −0.97 C/m² for a stretch along (x, y, z) = (0.74, 0.05, −0.67), against +0.36 for one across that. Of the −0.97, +0.11 comes from the electrons with the atoms held, and −1.08 from the atoms' shifts, to which the vibration at 57 cm⁻¹ (40% Sr, 37% O and 24% Br, by kinetic energy) gives −0.90. Its square over the permittivity is too unsure to count as a result, since a small error in the forces would change that by more than a quarter.", "The strain coefficients d are too unsure to count one by one, since together they would change by more than a quarter with C₁₁, C₂₂, … C₆₆ each 1 GPa stiffer and the vibrations stiffer by their likely error. Most of that change comes from the vibrations, the lowest of which is at 57 cm⁻¹. So stiffened, the largest longitudinal d would be 8.8 pC/N, a plate's largest voltage coefficient g would be 88.4 mV m/N and the largest shear coefficient would be 48.2 pC/N. The crystal isn't polar, so an equal pressure on all sides gives no polarisation.", "Those oversensitive figures came out as follows: the shear k² 10.3%, e₃₁,f²/ε 9.2 GPa, the largest longitudinal d 16.5 pC/N, a plate's largest g 148.6 mV m/N and the largest shear coefficient 88.6 pC/N."]}, "run_times": {"this_property": ["r²SCAN DFPT Γ-point phonons, permittivity and Born charges with their ground state (36 atoms, 3×3×3 k-mesh, further k-points of its own for the field's response): 2.6 min on 16 vCPUs (AMD EPYC).", "r²SCAN single point with Berry-phase polarisation (36 atoms, 36 k-points): 26 s on 4 vCPUs (AMD EPYC).", "r²SCAN single point with Berry-phase polarisation, 6 runs (36 atoms, 36 k-points): 15 to 30 s each on 16 vCPUs, summing to 2.0 min.", "Together these used 75 vCPU-minutes."]}}